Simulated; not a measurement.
{"material": "amorphous Hf₀.₆Mg₀.₄O₁.₃₇N₀.₁₅ on 4H-SiC", "family": "amorphous insulators on GaN and silicon carbide", "design": {"channel": "4H-SiC", "host": "Hf", "guest": "Mg", "share": 0.4, "nitrogen": 0.1}, "what": "one periodic stack of amorphous Hf₀.₆Mg₀.₄O₁.₃₇N₀.₁₅ and 4H-SiC(0001), with two interfaces", "formula": "Hf24Mg16C120H24N8O64Si120", "method": "Quenched from the melt with the learned potential PET-MAD, and partly relaxed in r²SCAN with the channel's inner planes held. The barriers use this stack's line-up, HSE06 edges for the channel, and dielectric-dependent PBE0 edges for the vibrating glass. The channel is two mirrored halves, whose backs are capped with hydrogen and face each other across a gap.", "check_against_measurements": {"summary": "Barriers for holes were compared with 18 photoemission values from three groups, mostly of simple oxides on GaN. A change of insulator within one group's values was 0.63 eV off, against 1.03 eV for predicting no change, but among the metal oxides alone it was hardly better than predicting no change. Barriers for electrons failed the same check (1.6 eV off, no better than no change), and oxynitrides, the interface's own dipole and the other properties are unchecked.", "properties": {"barrier for holes": {"bar": "missed, with an error in a change of 0.63 eV, where 0.5 was allowed and predicting no change gives 1.03", "least_change_taken_as_resolved": "0.65 eV"}}, "failed": {"barrier for electrons": "an error in a change of 1.63 eV, against a bar of 0.50 and 1.60 for predicting no change"}}, "known_limit": "Against 12 measured cases on GaN and SiC, ten of this method's conduction edges were within about 0.8 eV, as often high as low. MgO's was about 3 eV too low, and that of an oxide of Al and Ti 1.5 eV too high. So a change in the barrier for electrons between insulators was no better than predicting none.", "caveats": ["By our own rule, a cell is partly crystallised if its cations' strongest Bragg peak is over half a perfect crystal's. Glassy ones have 0.15 to 0.4 of it, and some lie between.", "The hybrid's gaps of these glasses can miss those of real films by about 2 eV either way. Silica's is 9.9 eV against a measured 8.9 (Afanas'ev and Stesmans, 2000), and MgO's barriers on GaN are 2.3 eV for holes and 0.1 for electrons, against a measured 1.2 and 2.8 (Supardan and colleagues, 2019)."], "against_photoemission": "This very pair wasn't compared. In the check's HfO₂ on 4H-SiC, the insulator's conduction edge over the channel's valence edge is 0.23 eV above one group's measured value, and the barrier for holes is 0.57 eV above one group's measured value. Nitrogen moves the valence edge, and this design may miss by another amount.", "quench_ps": 13.8, "partly_crystallised": false, "strongest_bragg_peak_of_the_cations": 0.363, "barriers_ev": {"electrons": 0.91, "holes": 1.377}, "r2scan_gap_at_one_k_point_ev": 2.39, "largest_force_left_ev_angstrom": 0.217, "structure_from_learned_potential": {"lattice_angstrom": [[9.228, 5.328, 0.0], [-9.228, 5.328, 0.0], [0.0, 0.0, 43.854]], "sites_fractional": [["Si", 0.0022, 0.5046, 0.625], ["Si", 0.1681, 0.8362, 0.6233], ["Si", 0.003, 0.0046, 0.6233], ["Si", 0.1685, 0.3357, 0.6259], ["Si", 0.3355, 0.6708, 0.6247], ["Si", 0.3359, 0.1719, 0.6244], ["Si", 0.5023, 0.5052, 0.6257], ["Si", 0.6691, 0.8389, 0.6239], ["Si", 0.5026, 0.0058, 0.624], ["Si", 0.6679, 0.3393, 0.6256], ["Si", 0.8346, 0.6699, 0.6249], ["Si", 0.8364, 0.1735, 0.6241], ["C", 0.1692, 0.67, 0.6103], ["C", 0.3354, 0.004, 0.6105], ["C", 0.1697, 0.1703, 0.6103], ["C", 0.3355, 0.5038, 0.6113], ["C", 0.502, 0.8381, 0.6106], ["C", 0.5019, 0.3384, 0.611], ["C", 0.6686, 0.6712, 0.6109], ["C", 0.8353, 0.0049, 0.6104], ["C", 0.6683, 0.1722, 0.6108], ["C", 0.8343, 0.5032, 0.611], ["C", 0.0011, 0.8357, 0.6102], ["C", 0.0026, 0.338, 0.6106], ["Si", 0.167, 0.6667, 0.5673], ["Si", 0.3336, 0.0007, 0.5672], ["Si", 0.1673, 0.1675, 0.5673], ["Si", 0.3335, 0.5005, 0.5679], ["Si", 0.5002, 0.834, 0.5673], ["Si", 0.5003, 0.3344, 0.5676], ["Si", 0.6668, 0.6672, 0.5675], ["Si", 0.8336, 0.0008, 0.5672], ["Si", 0.6669, 0.1679, 0.5674], ["Si", 0.8332, 0.5002, 0.5677], ["Si", 0.9999, 0.8333, 0.5672], ["Si", 0.0005, 0.3342, 0.5676], ["C", 0.1667, 0.5, 0.5532], ["C", 0.3333, 0.8333, 0.5532], ["C", 0.1667, 1.0, 0.5532], ["C", 0.3333, 0.3333, 0.5532], ["C", 0.5, 0.6667, 0.5532], ["C", 0.5, 0.1667, 0.5532], ["C", 0.6667, 0.5, 0.5532], ["C", 0.8333, 0.8333, 0.5532], ["C", 0.6667, 1.0, 0.5532], ["C", 0.8333, 0.3333, 0.5532], ["C", 0.0, 0.6667, 0.5532], ["C", 0.0, 0.1667, 0.5532], ["Si", 0.1667, 0.5, 0.5101], ["Si", 0.3333, 0.8333, 0.5101], ["Si", 0.1667, 1.0, 0.5101], ["Si", 0.3333, 0.3333, 0.5101], ["Si", 0.5, 0.6667, 0.5101], ["Si", 0.5, 0.1667, 0.5101], ["Si", 0.6667, 0.5, 0.5101], ["Si", 0.8333, 0.8333, 0.5101], ["Si", 0.6667, 1.0, 0.5101], ["Si", 0.8333, 0.3333, 0.5101], ["Si", 0.0, 0.6667, 0.5101], ["Si", 0.0, 0.1667, 0.5101], ["C", 0.1667, 0.6667, 0.4957], ["C", 0.3333, 0.0, 0.4957], ["C", 0.1667, 0.1667, 0.4957], ["C", 0.3333, 0.5, 0.4957], ["C", 0.5, 0.8333, 0.4957], ["C", 0.5, 0.3333, 0.4957], ["C", 0.6667, 0.6667, 0.4957], ["C", 0.8333, 0.0, 0.4957], ["C", 0.6667, 0.1667, 0.4957], ["C", 0.8333, 0.5, 0.4957], ["C", 0.0, 0.8333, 0.4957], ["C", 0.0, 0.3333, 0.4957], ["Si", 0.1667, 0.6667, 0.4526], ["Si", 0.3333, 0.0, 0.4526], ["Si", 0.1667, 0.1667, 0.4526], ["Si", 0.3333, 0.5, 0.4526], ["Si", 0.5, 0.8333, 0.4526], ["Si", 0.5, 0.3333, 0.4526], ["Si", 0.6667, 0.6667, 0.4526], ["Si", 0.8333, 0.0, 0.4526], ["Si", 0.6667, 0.1667, 0.4526], ["Si", 0.8333, 0.5, 0.4526], ["Si", 0.0, 0.8333, 0.4526], ["Si", 0.0, 0.3333, 0.4526], ["C", 1.0, 0.5, 0.4384], ["C", 0.1667, 0.8333, 0.4384], ["C", 0.0, 0.0, 0.4384], ["C", 0.1667, 0.3333, 0.4384], ["C", 0.3333, 0.6667, 0.4384], ["C", 0.3333, 0.1667, 0.4384], ["C", 0.5, 0.5, 0.4384], ["C", 0.6667, 0.8333, 0.4384], ["C", 0.5, 1.0, 0.4384], ["C", 0.6667, 0.3333, 0.4384], ["C", 0.8333, 0.6667, 0.4384], ["C", 0.8333, 0.1667, 0.4384], ["Si", 1.0, 0.5, 0.3952], ["Si", 0.1667, 0.8333, 0.3952], ["Si", 0.0, 0.0, 0.3952], ["Si", 0.1667, 0.3333, 0.3952], ["Si", 0.3333, 0.6667, 0.3952], ["Si", 0.3333, 0.1667, 0.3952], ["Si", 0.5, 0.5, 0.3952], ["Si", 0.6667, 0.8333, 0.3952], ["Si", 0.5, 1.0, 0.3952], ["Si", 0.6667, 0.3333, 0.3952], ["Si", 0.8333, 0.6667, 0.3952], ["Si", 0.8333, 0.1667, 0.3952], ["C", 0.1667, 0.6667, 0.3809], ["C", 0.3333, 0.0, 0.3809], ["C", 0.1667, 0.1667, 0.3809], ["C", 0.3333, 0.5, 0.3809], ["C", 0.5, 0.8333, 0.3809], ["C", 0.5, 0.3333, 0.3809], ["C", 0.6667, 0.6667, 0.3809], ["C", 0.8333, 0.0, 0.3809], ["C", 0.6667, 0.1667, 0.3809], ["C", 0.8333, 0.5, 0.3809], ["C", 0.0, 0.8333, 0.3809], ["C", 0.0, 0.3333, 0.3809], ["H", 0.1667, 0.6667, 0.3565], ["H", 0.3333, 0.0, 0.3565], ["H", 0.1667, 0.1667, 0.3565], ["H", 0.3333, 0.5, 0.3565], ["H", 0.5, 0.8333, 0.3565], ["H", 0.5, 0.3333, 0.3565], ["H", 0.6667, 0.6667, 0.3565], ["H", 0.8333, 0.0, 0.3565], ["H", 0.6667, 0.1667, 0.3565], ["H", 0.8333, 0.5, 0.3565], ["H", 0.0, 0.8333, 0.3565], ["H", 0.0, 0.3333, 0.3565], ["Si", 0.9983, 0.5008, 0.9974], ["Si", 0.1639, 0.8313, 0.0012], ["Si", 0.9974, 0.9989, 0.9998], ["Si", 0.1663, 0.3365, 0.9992], ["Si", 0.3354, 0.6669, 0.0022], ["Si", 0.33, 0.1723, 0.0009], ["Si", 0.4998, 0.5023, 0.999], ["Si", 0.664, 0.8349, 0.9997], ["Si", 0.4953, 0.0006, 0.9992], ["Si", 0.6646, 0.3322, 0.9997], ["Si", 0.831, 0.6674, 0.9993], ["Si", 0.8296, 0.1651, 0.9985], ["C", 0.165, 0.6644, 0.014], ["C", 0.3301, 0.0025, 0.0144], ["C", 0.1622, 0.1688, 0.014], ["C", 0.3327, 0.4983, 0.0147], ["C", 0.4996, 0.8363, 0.0147], ["C", 0.5003, 0.3364, 0.0137], ["C", 0.6648, 0.6683, 0.0134], ["C", 0.8311, 0.0006, 0.0138], ["C", 0.6646, 0.166, 0.0136], ["C", 0.8322, 0.5003, 0.0135], ["C", 0.9975, 0.8328, 0.0142], ["C", 0.9977, 0.3335, 0.0124], ["Si", 0.1658, 0.6658, 0.0574], ["Si", 0.333, 0.0005, 0.0574], ["Si", 0.1656, 0.1671, 0.0574], ["Si", 0.3332, 0.4991, 0.0577], ["Si", 0.5004, 0.8344, 0.0576], ["Si", 0.5004, 0.3342, 0.0573], ["Si", 0.6663, 0.6669, 0.0571], ["Si", 0.8328, 0.0002, 0.0572], ["Si", 0.6665, 0.1665, 0.0571], ["Si", 0.8334, 0.5, 0.0569], ["Si", 0.9993, 0.8331, 0.0574], ["Si", 0.9995, 0.3334, 0.0567], ["C", 0.1667, 0.5, 0.0716], ["C", 0.3333, 0.8333, 0.0716], ["C", 0.1667, 1.0, 0.0716], ["C", 0.3333, 0.3333, 0.0716], ["C", 0.5, 0.6667, 0.0716], ["C", 0.5, 0.1667, 0.0716], ["C", 0.6667, 0.5, 0.0716], ["C", 0.8333, 0.8333, 0.0716], ["C", 0.6667, 1.0, 0.0716], ["C", 0.8333, 0.3333, 0.0716], ["C", 0.0, 0.6667, 0.0716], ["C", 0.0, 0.1667, 0.0716], ["Si", 0.1667, 0.5, 0.1148], ["Si", 0.3333, 0.8333, 0.1148], ["Si", 0.1667, 1.0, 0.1148], ["Si", 0.3333, 0.3333, 0.1148], ["Si", 0.5, 0.6667, 0.1148], ["Si", 0.5, 0.1667, 0.1148], ["Si", 0.6667, 0.5, 0.1148], ["Si", 0.8333, 0.8333, 0.1148], ["Si", 0.6667, 1.0, 0.1148], ["Si", 0.8333, 0.3333, 0.1148], ["Si", 0.0, 0.6667, 0.1148], ["Si", 0.0, 0.1667, 0.1148], ["C", 0.1667, 0.6667, 0.1292], ["C", 0.3333, 0.0, 0.1292], ["C", 0.1667, 0.1667, 0.1292], ["C", 0.3333, 0.5, 0.1292], ["C", 0.5, 0.8333, 0.1292], ["C", 0.5, 0.3333, 0.1292], ["C", 0.6667, 0.6667, 0.1292], ["C", 0.8333, 0.0, 0.1292], ["C", 0.6667, 0.1667, 0.1292], ["C", 0.8333, 0.5, 0.1292], ["C", 0.0, 0.8333, 0.1292], ["C", 0.0, 0.3333, 0.1292], ["Si", 0.1667, 0.6667, 0.1723], ["Si", 0.3333, 0.0, 0.1723], ["Si", 0.1667, 0.1667, 0.1723], ["Si", 0.3333, 0.5, 0.1723], ["Si", 0.5, 0.8333, 0.1723], ["Si", 0.5, 0.3333, 0.1723], ["Si", 0.6667, 0.6667, 0.1723], ["Si", 0.8333, 0.0, 0.1723], ["Si", 0.6667, 0.1667, 0.1723], ["Si", 0.8333, 0.5, 0.1723], ["Si", 0.0, 0.8333, 0.1723], ["Si", 0.0, 0.3333, 0.1723], ["C", 1.0, 0.5, 0.1865], ["C", 0.1667, 0.8333, 0.1865], ["C", 0.0, 0.0, 0.1865], ["C", 0.1667, 0.3333, 0.1865], ["C", 0.3333, 0.6667, 0.1865], ["C", 0.3333, 0.1667, 0.1865], ["C", 0.5, 0.5, 0.1865], ["C", 0.6667, 0.8333, 0.1865], ["C", 0.5, 1.0, 0.1865], ["C", 0.6667, 0.3333, 0.1865], ["C", 0.8333, 0.6667, 0.1865], ["C", 0.8333, 0.1667, 0.1865], ["Si", 1.0, 0.5, 0.2297], ["Si", 0.1667, 0.8333, 0.2297], ["Si", 0.0, 0.0, 0.2297], ["Si", 0.1667, 0.3333, 0.2297], ["Si", 0.3333, 0.6667, 0.2297], ["Si", 0.3333, 0.1667, 0.2297], ["Si", 0.5, 0.5, 0.2297], ["Si", 0.6667, 0.8333, 0.2297], ["Si", 0.5, 1.0, 0.2297], ["Si", 0.6667, 0.3333, 0.2297], ["Si", 0.8333, 0.6667, 0.2297], ["Si", 0.8333, 0.1667, 0.2297], ["C", 0.1667, 0.6667, 0.244], ["C", 0.3333, 0.0, 0.244], ["C", 0.1667, 0.1667, 0.244], ["C", 0.3333, 0.5, 0.244], ["C", 0.5, 0.8333, 0.244], ["C", 0.5, 0.3333, 0.244], ["C", 0.6667, 0.6667, 0.244], ["C", 0.8333, 0.0, 0.244], ["C", 0.6667, 0.1667, 0.244], ["C", 0.8333, 0.5, 0.244], ["C", 0.0, 0.8333, 0.244], ["C", 0.0, 0.3333, 0.244], ["H", 0.1667, 0.6667, 0.2684], ["H", 0.3333, 0.0, 0.2684], ["H", 0.1667, 0.1667, 0.2684], ["H", 0.3333, 0.5, 0.2684], ["H", 0.5, 0.8333, 0.2684], ["H", 0.5, 0.3333, 0.2684], ["H", 0.6667, 0.6667, 0.2684], ["H", 0.8333, 0.0, 0.2684], ["H", 0.6667, 0.1667, 0.2684], ["H", 0.8333, 0.5, 0.2684], ["H", 0.0, 0.8333, 0.2684], ["H", 0.0, 0.3333, 0.2684], ["Hf", 0.8563, 0.0552, 0.8102], ["O", 0.8369, 0.6729, 0.6624], ["O", 0.7526, 0.3979, 0.8417], ["O", 0.1698, 0.8334, 0.6612], ["O", 0.9306, 0.7195, 0.8262], ["Hf", 0.4165, 0.064, 0.8081], ["Hf", 0.9278, 0.4511, 0.87], ["O", 0.1678, 0.8294, 0.9639], ["O", 0.378, 0.5935, 0.827], ["O", 0.8499, 0.4572, 0.7847], ["N", 0.9998, 0.0343, 0.8418], ["O", 0.0829, 0.417, 0.8931], ["Mg", 0.586, 0.2776, 0.8742], ["O", 0.2062, 0.8721, 0.9077], ["O", 0.9281, 0.9776, 0.7726], ["Mg", 0.9964, 0.3169, 0.9369], ["Mg", 0.4608, 0.2936, 0.7654], ["N", 0.4254, 0.8302, 0.8611], ["O", 0.835, 0.8392, 0.8996], ["O", 0.4994, 0.843, 0.7101], ["O", 0.1753, 0.3552, 0.9601], ["O", 0.048, 0.7439, 0.7688], ["Mg", 0.6532, 0.1604, 0.935], ["Mg", 0.558, 0.6077, 0.7583], ["O", 0.8707, 0.5695, 0.7202], ["Hf", 0.5128, 0.2025, 0.6949], ["O", 0.0074, 0.8642, 0.7096], ["O", 0.6569, 0.3419, 0.6634], ["O", 0.42, 0.26, 0.8483], ["O", 0.3473, 0.6868, 0.6626], ["O", 0.1585, 0.1844, 0.7236], ["Hf", 0.3194, 0.0188, 0.9422], ["Mg", 0.6262, 0.071, 0.7616], ["Hf", 0.6924, 0.0216, 0.6917], ["O", 0.3251, 0.0195, 0.7093], ["Hf", 0.1375, 0.7378, 0.81], ["O", 0.1581, 0.5745, 0.7788], ["Mg", 0.164, 0.4451, 0.8099], ["O", 0.5767, 0.2087, 0.7809], ["O", 0.8332, 0.1776, 0.6619], ["Hf", 0.3386, 0.9569, 0.8735], ["N", 0.706, 0.8749, 0.8375], ["Hf", 0.282, 0.6054, 0.8696], ["O", 0.7541, 0.3271, 0.9039], ["O", 0.5349, 0.7675, 0.7709], ["Hf", 0.8496, 0.8193, 0.8556], ["O", 0.8241, 0.6592, 0.9619], ["O", 0.7488, 0.6589, 0.7726], ["Hf", 0.3219, 0.8388, 0.6918], ["Hf", 0.1621, 0.0601, 0.6932], ["Hf", 0.987, 0.5249, 0.7495], ["N", 0.4846, 0.0001, 0.96], ["Hf", 0.6526, 0.0067, 0.864], ["O", 0.9988, 0.3598, 0.727], ["Hf", 0.9985, 0.1863, 0.7481], ["O", 0.6622, 0.9892, 0.9096], ["O", 0.5187, 0.455, 0.7965], ["N", 0.9945, 0.4998, 0.9573], ["O", 0.339, 0.1707, 0.6624], ["O", 0.8268, 0.1601, 0.9602], ["Hf", 0.4971, 0.8047, 0.8121], ["O", 0.354, 0.6655, 0.9651], ["Hf", 0.0345, 0.2102, 0.8686], ["Mg", 0.4955, 0.8385, 0.9391], ["Hf", 0.9197, 0.8071, 0.7523], ["O", 0.6726, 0.8484, 0.6622], ["Mg", 0.8367, 0.8412, 0.6857], ["O", 0.3838, 0.5545, 0.7307], ["Mg", 0.0169, 0.3539, 0.6828], ["O", 0.4917, 0.5055, 0.9609], ["O", 0.3205, 0.1793, 0.9637], ["O", 0.3928, 0.5, 0.8892], ["Mg", 0.0018, 0.6722, 0.6867], ["O", 0.18, 0.6892, 0.7184], ["N", 0.1077, 0.5768, 0.8417], ["O", 0.8292, 0.1722, 0.7735], ["O", 0.1622, 0.3291, 0.6624], ["N", 0.8632, 0.2055, 0.8467], ["O", 0.4517, 0.1227, 0.9055], ["O", 0.5117, 0.5171, 0.6631], ["Mg", 0.1396, 0.6868, 0.9307], ["O", 0.0027, 0.0012, 0.6607], ["Mg", 0.3322, 0.695, 0.7532], ["O", 0.0046, 0.5112, 0.6621], ["Hf", 0.4859, 0.6467, 0.6942], ["O", 0.5052, 0.012, 0.6623], ["O", 0.2121, 0.3398, 0.8431], ["Hf", 0.3426, 0.5088, 0.9356], ["O", 0.8464, 0.0236, 0.7151], ["O", 0.2998, 0.1326, 0.7866], ["O", 0.9544, 0.6018, 0.9005], ["O", 0.6352, 0.0271, 0.8082], ["O", 0.6775, 0.6918, 0.713], ["Hf", 0.8257, 0.5026, 0.9375], ["Hf", 0.7453, 0.5434, 0.8099], ["O", 0.2254, 0.9329, 0.836], ["Mg", 0.1826, 0.1607, 0.8157], ["O", 0.6631, 0.5967, 0.8484], ["Hf", 0.4474, 0.4529, 0.8439], ["O", 0.0905, 0.2521, 0.7894], ["O", 0.314, 0.6734, 0.9139], ["O", 0.6338, 0.1364, 0.7178], ["O", 0.5376, 0.1054, 0.8509], ["N", 0.3511, 0.8613, 0.7912], ["O", 0.667, 0.3282, 0.9618], ["Hf", 0.8379, 0.9651, 0.9325], ["O", 0.9876, 0.9909, 0.9627], ["Mg", 0.7585, 0.2669, 0.8077], ["Mg", 0.694, 0.5224, 0.6958], ["O", 0.6625, 0.8411, 0.9616], ["O", 0.9786, 0.1493, 0.9113], ["O", 0.5315, 0.3538, 0.7219]]}, "structure_after_r2scan": {"lattice_angstrom": [[9.228, 5.328, 0.0], [-9.228, 5.328, 0.0], [0.0, 0.0, 43.854]], "sites_fractional": [["Si", 0.0003, 0.5024, 0.6257], ["Si", 0.167, 0.8347, 0.6243], ["Si", 0.0016, 0.003, 0.6239], ["Si", 0.1685, 0.3363, 0.626], ["Si", 0.3341, 0.6698, 0.6243], ["Si", 0.334, 0.1698, 0.625], ["Si", 0.5021, 0.5031, 0.625], ["Si", 0.6684, 0.8372, 0.6236], ["Si", 0.5008, 0.0041, 0.6245], ["Si", 0.6661, 0.3372, 0.626], ["Si", 0.8343, 0.6688, 0.625], ["Si", 0.8368, 0.1726, 0.6242], ["C", 0.1672, 0.6686, 0.6107], ["C", 0.3338, 0.0023, 0.6109], ["C", 0.1684, 0.1692, 0.6107], ["C", 0.3356, 0.5035, 0.6111], ["C", 0.5013, 0.8372, 0.6105], ["C", 0.5003, 0.3356, 0.611], ["C", 0.6685, 0.6701, 0.6106], ["C", 0.8348, 0.0038, 0.6104], ["C", 0.6675, 0.1708, 0.6112], ["C", 0.8329, 0.5016, 0.6112], ["C", 0.0008, 0.8349, 0.6105], ["C", 0.0019, 0.3373, 0.6105], ["Si", 0.1665, 0.6666, 0.5676], ["Si", 0.3332, 0.0003, 0.5675], ["Si", 0.1671, 0.1672, 0.5677], ["Si", 0.3336, 0.5004, 0.5678], ["Si", 0.5001, 0.8339, 0.5674], ["Si", 0.4999, 0.3337, 0.5677], ["Si", 0.667, 0.6671, 0.5675], ["Si", 0.8337, 0.0007, 0.5673], ["Si", 0.6668, 0.1677, 0.5677], ["Si", 0.8329, 0.4998, 0.5679], ["Si", 0.0001, 0.8333, 0.5674], ["Si", 0.0004, 0.3342, 0.5677], ["C", 0.1667, 0.5, 0.5532], ["C", 0.3333, 0.8333, 0.5532], ["C", 0.1667, 1.0, 0.5532], ["C", 0.3333, 0.3333, 0.5532], ["C", 0.5, 0.6667, 0.5532], ["C", 0.5, 0.1667, 0.5532], ["C", 0.6667, 0.5, 0.5532], ["C", 0.8333, 0.8333, 0.5532], ["C", 0.6667, 1.0, 0.5532], ["C", 0.8333, 0.3333, 0.5532], ["C", 0.0, 0.6667, 0.5532], ["C", 0.0, 0.1667, 0.5532], ["Si", 0.1667, 0.5, 0.5101], ["Si", 0.3333, 0.8333, 0.5101], ["Si", 0.1667, 1.0, 0.5101], ["Si", 0.3333, 0.3333, 0.5101], ["Si", 0.5, 0.6667, 0.5101], ["Si", 0.5, 0.1667, 0.5101], ["Si", 0.6667, 0.5, 0.5101], ["Si", 0.8333, 0.8333, 0.5101], ["Si", 0.6667, 1.0, 0.5101], ["Si", 0.8333, 0.3333, 0.5101], ["Si", 0.0, 0.6667, 0.5101], ["Si", 0.0, 0.1667, 0.5101], ["C", 0.1667, 0.6667, 0.4957], ["C", 0.3333, 0.0, 0.4957], ["C", 0.1667, 0.1667, 0.4957], ["C", 0.3333, 0.5, 0.4957], ["C", 0.5, 0.8333, 0.4957], ["C", 0.5, 0.3333, 0.4957], ["C", 0.6667, 0.6667, 0.4957], ["C", 0.8333, 0.0, 0.4957], ["C", 0.6667, 0.1667, 0.4957], ["C", 0.8333, 0.5, 0.4957], ["C", 0.0, 0.8333, 0.4957], ["C", 0.0, 0.3333, 0.4957], ["Si", 0.1667, 0.6667, 0.4526], ["Si", 0.3333, 0.0, 0.4526], ["Si", 0.1667, 0.1667, 0.4526], ["Si", 0.3333, 0.5, 0.4526], ["Si", 0.5, 0.8333, 0.4526], ["Si", 0.5, 0.3333, 0.4526], ["Si", 0.6667, 0.6667, 0.4526], ["Si", 0.8333, 0.0, 0.4526], ["Si", 0.6667, 0.1667, 0.4526], ["Si", 0.8333, 0.5, 0.4526], ["Si", 0.0, 0.8333, 0.4526], ["Si", 0.0, 0.3333, 0.4526], ["C", 1.0, 0.5, 0.4384], ["C", 0.1667, 0.8333, 0.4384], ["C", 0.0, 0.0, 0.4384], ["C", 0.1667, 0.3333, 0.4384], ["C", 0.3333, 0.6667, 0.4384], ["C", 0.3333, 0.1667, 0.4384], ["C", 0.5, 0.5, 0.4384], ["C", 0.6667, 0.8333, 0.4384], ["C", 0.5, 1.0, 0.4384], ["C", 0.6667, 0.3333, 0.4384], ["C", 0.8333, 0.6667, 0.4384], ["C", 0.8333, 0.1667, 0.4384], ["Si", 1.0, 0.5, 0.3952], ["Si", 0.1667, 0.8333, 0.3952], ["Si", 0.0, 0.0, 0.3952], ["Si", 0.1667, 0.3333, 0.3952], ["Si", 0.3333, 0.6667, 0.3952], ["Si", 0.3333, 0.1667, 0.3952], ["Si", 0.5, 0.5, 0.3952], ["Si", 0.6667, 0.8333, 0.3952], ["Si", 0.5, 1.0, 0.3952], ["Si", 0.6667, 0.3333, 0.3952], ["Si", 0.8333, 0.6667, 0.3952], ["Si", 0.8333, 0.1667, 0.3952], ["C", 0.1667, 0.6667, 0.3809], ["C", 0.3333, 0.0, 0.3809], ["C", 0.1667, 0.1667, 0.3809], ["C", 0.3333, 0.5, 0.3809], ["C", 0.5, 0.8333, 0.3809], ["C", 0.5, 0.3333, 0.3809], ["C", 0.6667, 0.6667, 0.3809], ["C", 0.8333, 0.0, 0.3809], ["C", 0.6667, 0.1667, 0.3809], ["C", 0.8333, 0.5, 0.3809], ["C", 0.0, 0.8333, 0.3809], ["C", 0.0, 0.3333, 0.3809], ["H", 0.1667, 0.6667, 0.3565], ["H", 0.3333, 0.0, 0.3565], ["H", 0.1667, 0.1667, 0.3565], ["H", 0.3333, 0.5, 0.3565], ["H", 0.5, 0.8333, 0.3565], ["H", 0.5, 0.3333, 0.3565], ["H", 0.6667, 0.6667, 0.3565], ["H", 0.8333, 0.0, 0.3565], ["H", 0.6667, 0.1667, 0.3565], ["H", 0.8333, 0.5, 0.3565], ["H", 0.0, 0.8333, 0.3565], ["H", 0.0, 0.3333, 0.3565], ["Si", 0.9991, 0.4971, 0.9975], ["Si", 0.1659, 0.8293, 0.0008], ["Si", 0.9974, 0.9946, 0.0], ["Si", 0.1646, 0.3311, 0.9998], ["Si", 0.3359, 0.6632, 0.0027], ["Si", 0.3309, 0.1669, 0.0005], ["Si", 0.4992, 0.4977, 0.9996], ["Si", 0.6651, 0.8306, 0.0004], ["Si", 0.4964, 0.9957, 0.0001], ["Si", 0.6648, 0.3279, 0.9998], ["Si", 0.8308, 0.6624, 0.9994], ["Si", 0.8302, 0.1608, 0.9988], ["C", 0.1659, 0.6624, 0.014], ["C", 0.3309, 0.999, 0.0147], ["C", 0.1635, 0.1646, 0.0138], ["C", 0.3317, 0.494, 0.0151], ["C", 0.5003, 0.832, 0.0154], ["C", 0.5, 0.3319, 0.0138], ["C", 0.6652, 0.664, 0.0139], ["C", 0.832, 0.9972, 0.0143], ["C", 0.6655, 0.1627, 0.014], ["C", 0.8324, 0.4964, 0.0137], ["C", 0.9984, 0.8288, 0.0141], ["C", 0.9974, 0.33, 0.0129], ["Si", 0.1658, 0.6654, 0.0572], ["Si", 0.3329, 0.9999, 0.0574], ["Si", 0.1658, 0.1664, 0.0572], ["Si", 0.3329, 0.4984, 0.0577], ["Si", 0.5005, 0.8336, 0.0578], ["Si", 0.5003, 0.3334, 0.0571], ["Si", 0.6663, 0.666, 0.0571], ["Si", 0.8329, 0.9997, 0.0572], ["Si", 0.6667, 0.1659, 0.0571], ["Si", 0.8334, 0.4993, 0.0569], ["Si", 0.9995, 0.8323, 0.0572], ["Si", 0.9993, 0.3328, 0.0567], ["C", 0.1667, 0.5, 0.0716], ["C", 0.3333, 0.8333, 0.0716], ["C", 0.1667, 1.0, 0.0716], ["C", 0.3333, 0.3333, 0.0716], ["C", 0.5, 0.6667, 0.0716], ["C", 0.5, 0.1667, 0.0716], ["C", 0.6667, 0.5, 0.0716], ["C", 0.8333, 0.8333, 0.0716], ["C", 0.6667, 1.0, 0.0716], ["C", 0.8333, 0.3333, 0.0716], ["C", 0.0, 0.6667, 0.0716], ["C", 0.0, 0.1667, 0.0716], ["Si", 0.1667, 0.5, 0.1148], ["Si", 0.3333, 0.8333, 0.1148], ["Si", 0.1667, 1.0, 0.1148], ["Si", 0.3333, 0.3333, 0.1148], ["Si", 0.5, 0.6667, 0.1148], ["Si", 0.5, 0.1667, 0.1148], ["Si", 0.6667, 0.5, 0.1148], ["Si", 0.8333, 0.8333, 0.1148], ["Si", 0.6667, 1.0, 0.1148], ["Si", 0.8333, 0.3333, 0.1148], ["Si", 0.0, 0.6667, 0.1148], ["Si", 0.0, 0.1667, 0.1148], ["C", 0.1667, 0.6667, 0.1292], ["C", 0.3333, 0.0, 0.1292], ["C", 0.1667, 0.1667, 0.1292], ["C", 0.3333, 0.5, 0.1292], ["C", 0.5, 0.8333, 0.1292], ["C", 0.5, 0.3333, 0.1292], ["C", 0.6667, 0.6667, 0.1292], ["C", 0.8333, 0.0, 0.1292], ["C", 0.6667, 0.1667, 0.1292], ["C", 0.8333, 0.5, 0.1292], ["C", 0.0, 0.8333, 0.1292], ["C", 0.0, 0.3333, 0.1292], ["Si", 0.1667, 0.6667, 0.1723], ["Si", 0.3333, 0.0, 0.1723], ["Si", 0.1667, 0.1667, 0.1723], ["Si", 0.3333, 0.5, 0.1723], ["Si", 0.5, 0.8333, 0.1723], ["Si", 0.5, 0.3333, 0.1723], ["Si", 0.6667, 0.6667, 0.1723], ["Si", 0.8333, 0.0, 0.1723], ["Si", 0.6667, 0.1667, 0.1723], ["Si", 0.8333, 0.5, 0.1723], ["Si", 0.0, 0.8333, 0.1723], ["Si", 0.0, 0.3333, 0.1723], ["C", 1.0, 0.5, 0.1865], ["C", 0.1667, 0.8333, 0.1865], ["C", 0.0, 0.0, 0.1865], ["C", 0.1667, 0.3333, 0.1865], ["C", 0.3333, 0.6667, 0.1865], ["C", 0.3333, 0.1667, 0.1865], ["C", 0.5, 0.5, 0.1865], ["C", 0.6667, 0.8333, 0.1865], ["C", 0.5, 1.0, 0.1865], ["C", 0.6667, 0.3333, 0.1865], ["C", 0.8333, 0.6667, 0.1865], ["C", 0.8333, 0.1667, 0.1865], ["Si", 1.0, 0.5, 0.2297], ["Si", 0.1667, 0.8333, 0.2297], ["Si", 0.0, 0.0, 0.2297], ["Si", 0.1667, 0.3333, 0.2297], ["Si", 0.3333, 0.6667, 0.2297], ["Si", 0.3333, 0.1667, 0.2297], ["Si", 0.5, 0.5, 0.2297], ["Si", 0.6667, 0.8333, 0.2297], ["Si", 0.5, 1.0, 0.2297], ["Si", 0.6667, 0.3333, 0.2297], ["Si", 0.8333, 0.6667, 0.2297], ["Si", 0.8333, 0.1667, 0.2297], ["C", 0.1667, 0.6667, 0.244], ["C", 0.3333, 0.0, 0.244], ["C", 0.1667, 0.1667, 0.244], ["C", 0.3333, 0.5, 0.244], ["C", 0.5, 0.8333, 0.244], ["C", 0.5, 0.3333, 0.244], ["C", 0.6667, 0.6667, 0.244], ["C", 0.8333, 0.0, 0.244], ["C", 0.6667, 0.1667, 0.244], ["C", 0.8333, 0.5, 0.244], ["C", 0.0, 0.8333, 0.244], ["C", 0.0, 0.3333, 0.244], ["H", 0.1667, 0.6667, 0.2684], ["H", 0.3333, 0.0, 0.2684], ["H", 0.1667, 0.1667, 0.2684], ["H", 0.3333, 0.5, 0.2684], ["H", 0.5, 0.8333, 0.2684], ["H", 0.5, 0.3333, 0.2684], ["H", 0.6667, 0.6667, 0.2684], ["H", 0.8333, 0.0, 0.2684], ["H", 0.6667, 0.1667, 0.2684], ["H", 0.8333, 0.5, 0.2684], ["H", 0.0, 0.8333, 0.2684], ["H", 0.0, 0.3333, 0.2684], ["Hf", 0.8292, 0.005, 0.8099], ["O", 0.836, 0.6706, 0.6626], ["O", 0.7496, 0.3723, 0.8432], ["O", 0.1679, 0.832, 0.6625], ["O", 0.9127, 0.6821, 0.8294], ["Hf", 0.4082, 0.0045, 0.8026], ["Hf", 0.929, 0.4413, 0.8708], ["O", 0.1756, 0.8311, 0.9633], ["O", 0.3694, 0.5513, 0.8339], ["O", 0.818, 0.4222, 0.7849], ["N", 0.9765, 0.9901, 0.8409], ["O", 0.0731, 0.3934, 0.8921], ["Mg", 0.5986, 0.2478, 0.8742], ["O", 0.2099, 0.8775, 0.9055], ["O", 0.9204, 0.9489, 0.7718], ["Mg", 0.9916, 0.3015, 0.9351], ["Mg", 0.4598, 0.2577, 0.769], ["N", 0.4051, 0.8131, 0.8603], ["O", 0.8299, 0.808, 0.9014], ["O", 0.5012, 0.8399, 0.7103], ["O", 0.1682, 0.3438, 0.961], ["O", 0.0169, 0.7055, 0.77], ["Mg", 0.6584, 0.1462, 0.9357], ["Mg", 0.5361, 0.5514, 0.7491], ["O", 0.8562, 0.5577, 0.7209], ["Hf", 0.5075, 0.2002, 0.696], ["O", 0.998, 0.8489, 0.7108], ["O", 0.652, 0.3381, 0.6641], ["O", 0.3974, 0.2068, 0.8636], ["O", 0.3445, 0.6853, 0.6622], ["O", 0.1492, 0.1686, 0.7204], ["Hf", 0.3323, 0.0138, 0.9408], ["Mg", 0.6614, 0.074, 0.7571], ["Hf", 0.6899, 0.0208, 0.6901], ["O", 0.3275, 0.0128, 0.7107], ["Hf", 0.118, 0.7013, 0.8102], ["O", 0.121, 0.5245, 0.7789], ["Mg", 0.1742, 0.4151, 0.8089], ["O", 0.5743, 0.1659, 0.7795], ["O", 0.8372, 0.1758, 0.6619], ["Hf", 0.3341, 0.9675, 0.8703], ["N", 0.6789, 0.8341, 0.8393], ["Hf", 0.2754, 0.5891, 0.8709], ["O", 0.7659, 0.3145, 0.9054], ["O", 0.4514, 0.627, 0.7762], ["Hf", 0.8267, 0.7782, 0.8575], ["O", 0.8238, 0.65, 0.9621], ["O", 0.7148, 0.6211, 0.7745], ["Hf", 0.3186, 0.829, 0.6935], ["Hf", 0.1567, 0.0378, 0.6932], ["Hf", 0.9566, 0.4884, 0.751], ["N", 0.488, 0.9913, 0.9613], ["Hf", 0.6267, 0.9629, 0.8654], ["O", 0.9818, 0.3346, 0.7273], ["Hf", 0.0012, 0.1691, 0.749], ["O", 0.6592, 0.9593, 0.9103], ["O", 0.5012, 0.3832, 0.8063], ["N", 0.9957, 0.4956, 0.9577], ["O", 0.3358, 0.1645, 0.663], ["O", 0.8277, 0.1535, 0.9607], ["Hf", 0.4772, 0.7471, 0.8103], ["O", 0.3563, 0.6589, 0.966], ["Hf", 0.0151, 0.171, 0.8665], ["Mg", 0.4951, 0.8271, 0.94], ["Hf", 0.8874, 0.7626, 0.7515], ["O", 0.6716, 0.8441, 0.662], ["Mg", 0.8329, 0.8377, 0.6866], ["O", 0.364, 0.5346, 0.7226], ["Mg", 0.0203, 0.3521, 0.6837], ["O", 0.4883, 0.4959, 0.9618], ["O", 0.3257, 0.1686, 0.9631], ["O", 0.3735, 0.4694, 0.8924], ["Mg", 0.9983, 0.6638, 0.6883], ["O", 0.1718, 0.6755, 0.7182], ["N", 0.1033, 0.5488, 0.8415], ["O", 0.8481, 0.1689, 0.7783], ["O", 0.1662, 0.3367, 0.6622], ["N", 0.8365, 0.1543, 0.8453], ["O", 0.4829, 0.09, 0.9052], ["O", 0.5153, 0.513, 0.6624], ["Mg", 0.1377, 0.687, 0.9297], ["O", 0.9986, 0.9958, 0.6613], ["Mg", 0.2976, 0.6396, 0.7531], ["O", 1.0, 0.5057, 0.6628], ["Hf", 0.4845, 0.6464, 0.691], ["O", 0.5022, 0.0084, 0.6627], ["O", 0.1987, 0.2838, 0.8419], ["Hf", 0.3358, 0.4961, 0.9371], ["O", 0.8248, 0.0082, 0.7172], ["O", 0.2949, 0.0852, 0.7845], ["O", 0.9573, 0.5944, 0.9005], ["O", 0.6192, 0.9451, 0.7926], ["O", 0.672, 0.6792, 0.7135], ["Hf", 0.8267, 0.4936, 0.9377], ["Hf", 0.722, 0.5095, 0.8124], ["O", 0.2166, 0.9081, 0.8317], ["Mg", 0.1604, 0.1048, 0.8113], ["O", 0.6443, 0.5568, 0.8529], ["Hf", 0.4245, 0.3978, 0.8504], ["O", 0.1296, 0.2417, 0.7841], ["O", 0.3065, 0.6598, 0.9149], ["O", 0.6404, 0.1431, 0.7161], ["O", 0.5408, 0.0815, 0.8434], ["N", 0.3248, 0.796, 0.7902], ["O", 0.6687, 0.3217, 0.9621], ["Hf", 0.8356, 0.9428, 0.9323], ["O", 0.9864, 0.9841, 0.9632], ["Mg", 0.7503, 0.2391, 0.8102], ["Mg", 0.6909, 0.5171, 0.6925], ["O", 0.6639, 0.8334, 0.9628], ["O", 0.9708, 0.126, 0.9103], ["O", 0.5234, 0.3477, 0.7252]]}, "definitions": "The barrier for holes is the channel's valence edge less the insulator's, and that for electrons is the insulator's conduction edge less the channel's. By our own rule, the glass's valence edge passes over one filled level for every 20 anions, which in oxides usually puts it 0.2 to 0.7 eV under the highest, and with nitrogen can put it further. Its conduction edge passes over up to as many empty levels that are spread over fewer than ten atoms.", "run_times": ["r²SCAN and HSE06 on the channel's crystal (8 atoms): 8 s on 16 vCPUs (Intel Xeon).", "melt, quench and vibrations of the glass with PET-MAD, 6 runs (109 atoms): 982 to 1,093 s each on 4 vCPUs (Intel Xeon).", "r²SCAN relaxation of the glass in the DFT code, 6 runs (109 atoms): 286 to 895 s each on 16 vCPUs (Intel Xeon).", "levels of the glass in the DFT code, once with HSE06 and twice with dielectric-dependent PBE0, 6 runs (109 atoms): 573 to 1,257 s each on 16 vCPUs (Intel Xeon).", "melt and quench of the insulator on the channel with PET-MAD, 10 runs (280 atoms): 1,103 to 1,906 s each on 16 vCPUs (AMD EPYC, Intel Xeon).", "r²SCAN relaxation of the stack in the DFT code, 10 runs (376 atoms): 201 to 757 s each on 16 vCPUs (Intel Xeon)."]}